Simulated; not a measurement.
{"formula": "C13H11FeNO", "space_group": "P-1", "property": "effective masses", "method": {"name": "r²SCAN+rVV10 without spin–orbit coupling or phonons, as the bare bands' conductivity masses, averaged over each edge's carriers at 300 K", "program": "The DFT code and BoltzTraP2 26.3.1"}, "notes": ["A carrier's mass is the harmonic mean over directions.", "The distance to the next band is the least at one k-point, among the states within 0.1 eV of the edge.", "A density-of-states mass gives the effective density of states at 300 K, and can lie under the conductivity mass where a band isn't parabolic.", "Values are capped at 50 mₑ. A heavier mass is only rough, and the interpolation's noise can make it far too light.", "Coordinates of k are in the reciprocal axes of the conventional cell.", "The remaining notes are on the crystal's structure and ground state.", "In a crystal of molecules, the gap in r²SCAN+rVV10 was typically 35 to 45% narrower than by G₀W₀ in our tests."], "caution": "Some of these results are doubtful; see the notes after them.", "values": {"electron_mass_mₑ": 8.9, "electron_masses_by_direction_mₑ": {"at 4° from b": 3.5, "at 31° from the normal to the bc plane": 30, "at 12° from [10−1]": 45}, "electron_density_of_states_mass_mₑ": 10, "effective_density_of_conduction_states_at_300_K_per_cm3": 8.2e+20, "conduction_bottom_at": "near k = (0.29, −0.41, 0.12)", "distance_to_the_next_conduction_band_eV": 0.03, "hole_mass_mₑ": "over 50", "hole_masses_by_direction_mₑ": {"at 5° from a": "over 50", "at 10° from b": "over 50", "normal to the ab plane": "over 50"}, "hole_density_of_states_mass_mₑ": 33, "effective_density_of_valence_states_at_300_K_per_cm3": 4.7e+21, "valence_top_at": "zone-boundary point k = (0, 0.5, −0.5)", "distance_to_the_next_valence_band_eV": 0.0}, "structure": {"cell": {"a": 5.645, "b": 6.819, "c": 13.834, "alpha": 96.8, "beta": 99.26, "gamma": 105.46}, "sites": [["N", "2i", 0.1572, 0.3093, 0.026], ["H", "2i", -0.027, 0.2348, 0.6676], ["H", "2i", 0.0394, 0.8276, 0.7156], ["H", "2i", 0.1197, 0.6214, 0.5689], ["H", "2i", 0.114, 0.8637, 0.5394], ["H", "2i", 0.143, 0.9282, 0.2069], ["H", "2i", 0.1531, 0.4285, 0.8593], ["H", "2i", 0.1718, 1.0046, 0.9091], ["H", "2i", 0.2164, 0.5069, 0.2936], ["H", "2i", 0.2638, 0.7122, 0.4706], ["H", "2i", 0.3253, 0.8395, 0.0453], ["H", "2i", 0.3577, 0.2779, 0.5733], ["Fe", "2i", 0.4182, 0.1949, 0.7692], ["C", "2i", 0.165, 0.3225, 0.6999], ["C", "2i", 0.2285, 0.8943, 0.758], ["C", "2i", 0.2277, 0.7569, 0.5436], ["C", "2i", 0.2581, 0.4206, 0.8008], ["C", "2i", 0.3027, 0.3946, 0.0977], ["C", "2i", 0.2982, 0.9885, 0.8598], ["C", "2i", 0.3377, 0.9722, 0.2013], ["C", "2i", 0.3705, 0.3424, 0.6501], ["C", "2i", 0.4052, 0.5478, 0.2804], ["C", "2i", 0.4354, 0.9287, 0.1156], ["C", "2i", 0.4547, 0.9163, 0.7195], ["C", "2i", 0.4739, 0.4975, 0.1866], ["C", "2i", 0.4713, 0.8538, 0.6164], ["O", "2i", 0.3249, 0.1229, 0.4084]], "relaxed_in": "r²SCAN+rVV10", "starting_structure": "a measured one from the Crystallography Open Database"}, "ground_state": {"method": "r²SCAN+rVV10", "program": "dft", "energy_above_hull_meV_per_atom": 240, "magnetic_order": "none"}, "notes_on_the_results": {"notes": ["Holes, whose edge lies at the zone-boundary point k = (0, 0.5, −0.5): 75 mₑ at 5° from a, 95 at 10° from b and 1000 normal to the ab plane, with a harmonic mean of 120. Their density-of-states mass, with all bands and valleys, is 32.7 mₑ. At the edge's own wavevector, the next band lies 0.01 eV lower. Among the states within 0.1 eV of the edge, that vertical distance falls to zero.", "HSE06 puts the valence top at zone-boundary point k = (0, 0.5, 0), so the holes' masses may differ from these."], "on_the_method": {"known_error": "We have no test on crystals of molecules or on bands as narrow as its electrons' and holes', whose masses depend strongly on the functional, and whose real carriers often hop as small polarons."}}, "run_times": {"this_property": ["r²SCAN+rVV10 single point with band energies, 5 runs (54 atoms, 24 k-points): from 6 s (bands at 1 k-point) to 33 s (bands at 320 k-points) on 16 vCPUs (AMD EPYC), summing to 1.9 min.", "BoltzTraP2, band interpolation and Boltzmann transport (54 atoms, 9 bands, 331 irreducible k-points): 4 s on 4 vCPUs (AMD EPYC).", "Together these used 30 vCPU-minutes."]}}